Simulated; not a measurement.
{"formula": "RbLiTl2Cl8", "space_group": "R32", "property": "refractive index and optical absorption", "method": {"name": "r²SCAN+rVV10 by independent particles, moved to HSE06's gap, without excitons, local fields, phonons or spin–orbit coupling", "program": "dft", "known_error": "In our tests on 54 crystals with direct gaps over 1.2 eV, it missed the refractive index measured below the gap by 3% on average, while Abbe numbers were about a quarter too high, and absorption near the edge was often only half the measured."}, "notes": ["If p, d or f levels of Tl form a band edge, spin–orbit coupling mixes them, which can brighten a weak or forbidden transition, though not one that parity forbids, and can shrink the spread between polarisations.", "The onsets share the error of HSE06's gap. In our tests on 150 semiconductors to which it gave 1 to 4 eV, HSE06 missed the measured gap by 0.3 eV on average, and was up to about 1 eV too narrow in ionic ones.", "Coordinates of k are in the reciprocal axes of the conventional cell.", "The remaining notes are on the crystal's structure and ground state.", "The gap of a halide in r²SCAN+rVV10 is typically 25 to 35% too narrow, by our tests."], "structure": {"cell": {"a": 6.377, "c": 28.577}, "sites": [["Rb", "3a", 0, 0, 0], ["Li", "3b", 0, 0, 0.5], ["Tl", "6c", 0, 0, 0.248], ["Cl", "6c", 0, 0, 0.3339], ["Cl", "18f", -0.0025, 0.3702, 0.2264]], "relaxed_in": "r²SCAN+rVV10", "starting_structure": "a calculated one from the Alexandria database"}, "values": {"refractive_index_at_long_wavelengths": 1.84, "electronic_permittivity": 3.4, "refractive_index_at_589_nm": 1.91, "refractive_index_at_589_nm_by_polarisation": {"across c": 1.94, "along c": 1.86}, "birefringence_at_long_wavelengths": 0.064, "birefringence_at_589_nm": 0.08, "abbe_number": 16, "onset_of_direct_absorption_at_1_per_μm_eV": 3.56, "onset_above_band_gap_eV": 0.12, "onset_of_direct_absorption_at_10_per_μm_eV": 3.84, "direct_absorption_at_589_nm_per_μm": 0, "efficiency_of_an_ideal_solar_cell_0.5_μm_thick_by_direct_absorption_percent": 1.0}, "ground_state": {"method": "r²SCAN+rVV10", "program": "dft", "energy_above_hull_meV_per_atom": 68, "magnetic_order": "none"}, "notes_on_the_results": {"notes": ["Every transition is moved up by 0.92 eV, which makes the least direct gap 3.50 eV, as in HSE06. The band gap in HSE06 is 3.44 eV, and without phonons nothing is absorbed between the two.", "The transition across r²SCAN+rVV10's least direct gap, at a point near k = (0, 0, 0.25), is weak: its Kane energy 2|p|²/m is 0.30 eV, as a mean over polarisations (0.45 across c and 0.00 along c). That is summed over the 2 transitions within about 0.03 eV of the lowest. The first transition at that point whose mean Kane energy is 1 eV or more lies 0.10 eV higher.", "Some polarisation reaches 1 per μm at 3.55 eV, and at 3.81 eV all of them do, a spread of 0.26 eV. By axis, it is first reached at 3.55 eV across c and 3.81 eV along c.", "Up to 11 eV, the mean ε₂, smoothed by 0.1 eV, has peaks of 2.9 at 4.2 eV, 3.0 at 5.1 eV, 2.3 at 6.0 eV and 4.0 at 9.5 eV."]}, "run_times": {"this_property": ["HSE06 single point with band energies (12 atoms, 36 k-points, bands at 5 k-points): 39 s on 16 vCPUs (Intel Xeon).", "r²SCAN+rVV10 single point with independent-particle optics (12 atoms, 49 k-points, 107 bands, k·p interpolation between the k-points): 50 s on 4 vCPUs (Intel Xeon).", "r²SCAN+rVV10 single point with independent-particle optics (12 atoms, 49 k-points, 1 k-point for the optics, 26 empty bands): 34 s on 4 vCPUs (Intel Xeon).", "Together these used 16 vCPU-minutes."]}}